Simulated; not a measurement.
{"formula": "Cd2TeS", "space_group": "I-42d", "property": "shifts of the vibrations at Γ with pressure", "method": {"name": "harmonic modes at Γ, from force constants by displacements in r²SCAN+rVV10, in cells with 2% less and more volume, with the shape and atoms relaxed", "program": "The DFT code, with our own scripts for the modes and their slopes", "known_error": "In our tests on 14 insulators without moments, half of 62 measured slopes, all under 10 cm⁻¹ per GPa, were met within 0.4, and nine in ten within 1.1."}, "notes": ["A Grüneisen parameter is −d ln ν/d ln V, and a slope is that times the frequency over the bulk modulus, both at zero pressure and 0 K.", "Under 50 cm⁻¹ neither a Grüneisen parameter nor a slope counts as a value, since a small error in the forces can change them much.", "In our tests, two codes' Grüneisen parameters differed by up to 0.15 for lines above 170 cm⁻¹, and mostly by up to 0.4 for those from 90 to 150, and none under 90 was compared. For a line near 90 cm⁻¹ that pressure softens fast, they were −5.9 and −4.4.", "Polar modes are taken at their transverse frequencies.", "The values leave out spin–orbit coupling.", "The remaining notes are on the crystal's structure and ground state.", "Without spin–orbit coupling, a narrow gap in r²SCAN+rVV10 of a compound of Sb, Te, Hg or Tl can be too wide as well as too narrow.", "With spin–orbit coupling a gap in r²SCAN+rVV10 is usually too narrow, so it needn't be nearer the real one than the gap without."], "caution": "The crystal's structure or ground state is in some doubt; see the notes after the results.", "structure": {"cell": {"a": 6.185, "c": 12.311}, "sites": [["Cd", "8d", 0.2867, 0.25, 0.125], ["Te", "4a", 0, 0, 0], ["S", "4b", 0, 0, 0.5]], "relaxed_in": "r²SCAN+rVV10", "starting_structure": "a calculated one from the Alexandria database"}, "values": {"highest_mode_slope_cm-1_per_GPa": 8.9, "highest_mode_gruneisen_parameter": 1.68, "least_gruneisen_parameter_of_modes_from_50_cm-1": -1.2, "modes": [{"frequency_cm-1": 39, "symmetry": "E", "allowed_in": "Raman and infrared", "gruneisen_parameter": null, "slope_cm-1_per_GPa": null, "kinetic_energy_and_motion": "Cd 68%, Te 30%"}, {"frequency_cm-1": 55, "symmetry": "E", "allowed_in": "Raman and infrared", "gruneisen_parameter": -1.2, "slope_cm-1_per_GPa": -1.2, "kinetic_energy_and_motion": "Cd 85%"}, {"frequency_cm-1": 58, "symmetry": "B1", "allowed_in": "Raman", "gruneisen_parameter": -0.9, "slope_cm-1_per_GPa": -1.1, "kinetic_energy_and_motion": "Cd 67%, Te 30%"}, {"frequency_cm-1": 61, "symmetry": "B2", "allowed_in": "Raman and infrared", "gruneisen_parameter": -1.0, "slope_cm-1_per_GPa": -1.2, "kinetic_energy_and_motion": "Cd 77%"}, {"frequency_cm-1": 123, "symmetry": "A2", "allowed_in": "neither Raman nor infrared", "gruneisen_parameter": 1.1, "slope_cm-1_per_GPa": 2.5, "kinetic_energy_and_motion": "Cd 100%"}, {"frequency_cm-1": 125, "symmetry": "A1", "allowed_in": "Raman", "gruneisen_parameter": 1.3, "slope_cm-1_per_GPa": 3.0, "kinetic_energy_and_motion": "Cd 100%"}, {"frequency_cm-1": 142, "symmetry": "B2", "allowed_in": "Raman and infrared", "gruneisen_parameter": 1.7, "slope_cm-1_per_GPa": 4.5, "kinetic_energy_and_motion": "Te 51%, Cd 49%"}, {"frequency_cm-1": 142, "symmetry": "E", "allowed_in": "Raman and infrared", "gruneisen_parameter": 1.6, "slope_cm-1_per_GPa": 4.5, "kinetic_energy_and_motion": "Te 63%, Cd 37%"}, {"frequency_cm-1": 144, "symmetry": "A2", "allowed_in": "neither Raman nor infrared", "gruneisen_parameter": 1.4, "slope_cm-1_per_GPa": 3.8, "kinetic_energy_and_motion": "Cd 100%"}, {"frequency_cm-1": 148, "symmetry": "B1", "allowed_in": "Raman", "gruneisen_parameter": 1.6, "slope_cm-1_per_GPa": 4.6, "kinetic_energy_and_motion": "Te 70%, Cd 29%"}, {"frequency_cm-1": 151, "symmetry": "E", "allowed_in": "Raman and infrared", "gruneisen_parameter": 1.8, "slope_cm-1_per_GPa": 5.3, "kinetic_energy_and_motion": "Te 67%, Cd 32%"}, {"frequency_cm-1": 246, "symmetry": "E", "allowed_in": "Raman and infrared", "gruneisen_parameter": 1.62, "slope_cm-1_per_GPa": 7.7, "kinetic_energy_and_motion": "S 91%; stretches Cd–S"}, {"frequency_cm-1": 259, "symmetry": "B2", "allowed_in": "Raman and infrared", "gruneisen_parameter": 2.0, "slope_cm-1_per_GPa": 10.0, "kinetic_energy_and_motion": "S 84%, Cd 15%; stretches Cd–S"}, {"frequency_cm-1": 270, "symmetry": "E", "allowed_in": "Raman and infrared", "gruneisen_parameter": 1.71, "slope_cm-1_per_GPa": 8.9, "kinetic_energy_and_motion": "S 88%; stretches Cd–S"}, {"frequency_cm-1": 274, "symmetry": "B1", "allowed_in": "Raman", "gruneisen_parameter": 1.68, "slope_cm-1_per_GPa": 8.9, "kinetic_energy_and_motion": "S 96%; stretches Cd–S"}], "bulk_modulus_GPa": 52, "percent_change_of_axes_for_1_percent_of_volume": {"a": 0.34, "c": 0.32}}, "ground_state": {"method": "r²SCAN+rVV10", "program": "dft", "energy_above_hull_meV_per_atom": 19, "magnetic_order": "none"}, "notes_on_the_results": {"notes": ["A separate calculation of its harmonic spectrum, by frozen waves, found no imaginary mode at its own wavevectors.", "The remaining notes are on the crystal's structure and ground state.", "Learned potentials relaxed some other structures of this formula and put them higher, and DFT didn't calculate them, so one may still be lower."]}, "run_times": {"this_property": ["r²SCAN+rVV10 relaxation in a fixed cell, 5 runs (8 atoms, 200 k-points): from 9 s (2 steps) to 11 s (1 step) on 16 vCPUs (AMD EPYC), summing to 51 s.", "r²SCAN+rVV10 finite-difference Γ-point phonons with their ground state, 4 runs (8 atoms): from 50 s (5×5×5 k-mesh) to 2.5 min (392 k-points) on 16 vCPUs (AMD EPYC), summing to 7.9 min.", "Together these used 2.3 vCPU-hours."]}}